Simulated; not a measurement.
{"formula": "CuGeS3", "space_group": "P2_1/m", "property": "one free layer's structure and bands, and the energy to peel it off the crystal", "method": {"name": "r²SCAN+rVV10", "program": "dft", "known_error": "In our tests its exfoliation energies lay within the wide scatter of measurements for three crystals and 35% under the one measurement for a fourth, and of gapless layers only graphene has been compared, whose work function it put 0.3 eV too low."}, "notes": ["The layer is polar, so its work functions are for its lower face and then its upper one, by the heights in its structure.", "The layer's values leave out spin–orbit coupling.", "The layer was relaxed with about 14 Å of vacuum between its images, keeping its symmetry, and wasn't tested for distortions or unstable vibrations. Its cell is converged to about 0.3% by its stress, with any steps made between relaxations in fixed cells.", "The space group and the ground state are the bulk crystal's, as are the sizes of the errors in the later notes, though their warnings about the method hold for the layer too."], "caution": "Some of these results are doubtful; see the notes after them.", "structure": {"free_layer": {"layer_group_in_its_standard_setting": "pmm2", "cell": {"a": 3.41, "b": 6.447, "gamma": 90.0}, "columns": ["element", "x", "y", "height_Å"], "atoms": [["Cu", 0.0, 0.0, 1.154], ["Ge", 0.5, 0.5, 0.021], ["S", 0.0, 0.5, -1.406], ["S", 0.5, 0.2298, 1.406], ["S", 0.5, 0.7702, 1.406]], "relaxed_in": "r²SCAN+rVV10"}, "bulk_crystal": {"cell": {"a": 6.501, "b": 3.422, "c": 9.351, "beta": 99.45}, "sites": [["Cu", "2e", 0.1761, 0.25, 0.175], ["Ge", "2e", 0.2982, 0.25, 0.695], ["S", "2e", 0.06, 0.25, 0.843], ["S", "2e", 0.6001, 0.25, 0.8462], ["S", "2e", 0.7408, 0.25, 0.4592]], "relaxed_in": "r²SCAN+rVV10", "starting_structure": "a calculated one from the Alexandria database"}}, "values": {"exfoliation_energy_meV_per_Å2": 21.4, "exfoliation_energy_meV_per_atom": 95, "layer_band_gap_eV": 0.0, "layer_states_at_fermi_level_per_eV_per_atom": 0.25, "layer_work_function_eV": [5.17, 5.37], "layer_step_in_vacuum_level_eV": 0.2, "layer_magnetic_order": "none", "layer_thickness_between_outermost_nuclei_Å": 2.81, "layer_strain_when_freed_percent": {"least": -0.8, "greatest": -0.4}, "layer_spacing_in_the_crystal_Å": 4.61, "shortest_contact_between_layers_Å": 3.07}, "ground_state": {"method": "r²SCAN+rVV10", "program": "dft", "energy_above_hull_meV_per_atom": 99, "magnetic_order": "none"}, "notes_on_the_results": {"notes": ["The shortest contact between the crystal's layers is Cu–S, which may be partly a chemical bond, unlike those in the van der Waals crystals of our tests.", "The remaining notes are on the crystal's structure and ground state.", "The crystal's relaxation moved far from the starting structure."]}, "run_times": {"this_property": ["r²SCAN+rVV10 single point, 11 runs: from 10 s (5 atoms, 144 k-points, spin-polarised, cell with vacuum) to 38 s (10 atoms, 1,152 k-points) on 16 vCPUs, summing to 4.2 min.", "r²SCAN+rVV10 single point, 2 runs (5 atoms, 144 k-points, cell with vacuum): 15 to 22 s each on 4 vCPUs (AMD EPYC).", "r²SCAN+rVV10 relaxation in a fixed cell, 4 runs (5 atoms, 144 k-points, cell with vacuum, 5 steps): 11 to 15 s each on 16 vCPUs (AMD EPYC), summing to 50 s.", "r²SCAN+rVV10 single point with band energies (5 atoms, 144 k-points, bands at 138 k-points, cell with vacuum): 11 s on 16 vCPUs (AMD EPYC).", "Together these used 87 vCPU-minutes."]}}